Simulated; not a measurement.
{"formula": "MnMo2O8", "space_group": "P-1", "property": "altermagnetism and spin splitting", "method": {"name": "r²SCAN+U+rVV10 (U = 1.7 eV on Mn and 2.7 eV on Mo)", "program": "dft", "known_error": "Its classing of a given order agreed with a second analysis for all 137 antiferromagnets in our tests, so it is as sure as the calculated order and structure."}, "notes": ["These values belong to the calculated collinear order, which may well not be the real one, and another order would have others.", "In the calculated order, spins are opposed in all of the Mn–Mn pairs at 4.74 Å and in none at 5.02 Å. The real crystal's pattern can be another.", "The remaining notes are on the crystal's structure and ground state.", "In our tests on oxides, the gap in r²SCAN with a U missed measured ones by 0.5 eV on average, and was about as often too wide as too narrow.", "r²SCAN+U+rVV10 can choose the wrong magnetic order, or give one to a crystal that really has none."], "caution": "The crystal's structure or ground state is in some doubt; see the notes after the results.", "structure": {"cell": {"a": 4.739, "b": 5.024, "c": 6.63, "alpha": 65.93, "beta": 79.1, "gamma": 74.49}, "sites": [["Mn", "1a", 0, 0, 0], ["Mo", "2i", 0.2578, 0.3412, 0.1964], ["O", "2i", 0.0992, 0.3744, 0.8436], ["O", "2i", 0.1226, 0.0129, 0.2515], ["O", "2i", 0.3549, 0.3028, 0.4373], ["O", "2i", 0.3666, 0.7486, 0.9703]], "relaxed_in": "r²SCAN+U+rVV10 (U = 1.7 eV on Mn and 2.7 eV on Mo)", "starting_structure": "a calculated one from the Alexandria database"}, "values": {"is_altermagnet": false, "largest_spin_moment_within_a_sphere_μB": 2.58}, "ground_state": {"method": "r²SCAN+U+rVV10", "program": "dft", "energy_above_hull_meV_per_atom": 68, "magnetic_order": "antiferromagnetic", "kind_of_order_is_decided_in_this_method": false}, "notes_on_the_results": {"notes": ["It isn't an altermagnet, since a translation takes one spin's atoms to the other's, which makes the two spins' bands the same at every k-point. None of the orders that were searched is one.", "The remaining notes are on the crystal's structure and ground state.", "The magnetic order is undecided, since the lowest states are too close to rank with confidence.", "The gap depends on the order: in r²SCAN+U+rVV10 and on the same k-points, another state, with a net moment of 3.0 μB per formula unit, has a gap that is 0.11 eV narrower."]}}